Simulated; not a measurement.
{"material": "amorphous Al₄₅Sr₂₇Si₂₃Ba₅ oxynitride with 32% N", "nominal_atomic_percent": {"Al": 19.96, "Ba": 2.22, "N": 17.8, "O": 37.84, "Si": 10.2, "Sr": 11.98}, "how_its_cells_were_made": "The learned potential PET-MAD-S 1.6 cooled 6 melts of about 100 atoms (starting temperature 3800 to 4400 K) at 83 to 96 K/ps, with its pressure corrected to DFT's, to 45% of their starting temperature, and then to 300 K in a few ps. VASP, in r²SCAN+rVV10 without spin, then relaxed each glass's atoms and volume at 0 K. Springs kept the hot anions from pairing. So fast a quench leaves more disorder than a real glass has, and the composition may really crystallise or unmix.", "cell": "Number 1 of 6. One cell's values scatter about the glass's.", "atoms_in_the_cell": {"Al": 20, "Ba": 2, "N": 18, "O": 37, "Si": 10, "Sr": 12}, "structure": {"method": "A learned potential's quench, last relaxed in r²SCAN+rVV10 by our DFT code.", "cubic_cell_side_angstrom": 11.208, "positions_angstrom": {"Al": [[3.85, 1.73, 1.56], [2.39, 5.86, 10.65], [1.05, 8.24, 3.31], [5.73, 8.17, 3.2], [10.24, 5.62, 4.14], [0.65, 5.95, 8.53], [3.07, 1.29, 4.3], [4.19, 3.5, 10.96], [10.04, 7.82, 6.53], [3.46, 6.79, 4.64], [0.16, 3.26, 9.13], [9.64, 1.61, 9.85], [7.85, 1.42, 1.37], [1.65, 1.4, 10.38], [3.24, 7.04, 1.66], [5.66, 6.88, 0.26], [0.31, 10.59, 4.99], [10.16, 3.12, 0.91], [9.5, 5.41, 10.51], [1.36, 5.38, 6.13]], "Ba": [[7.29, 6.39, 5.42], [7.35, 3.7, 7.94]], "N": [[1.71, 2.1, 8.7], [8.5, 8.03, 7.54], [1.29, 4.4, 7.72], [5.02, 0.38, 1.54], [7.26, 10.29, 9.25], [11.17, 2.21, 10.78], [11.2, 9.37, 6.39], [6.56, 7.63, 10.0], [2.04, 7.96, 4.85], [11.15, 6.82, 2.92], [3.07, 4.4, 9.88], [4.93, 0.97, 4.34], [3.24, 5.43, 5.84], [0.47, 6.87, 6.98], [8.72, 3.86, 11.04], [5.55, 3.46, 5.52], [8.12, 1.05, 10.8], [10.99, 4.32, 1.9]], "O": [[9.14, 9.77, 0.33], [2.57, 8.73, 7.39], [4.95, 7.7, 4.75], [3.62, 6.03, 3.04], [1.98, 0.15, 5.11], [5.86, 9.84, 3.59], [8.51, 5.88, 9.18], [10.99, 4.95, 9.7], [9.88, 2.57, 8.35], [1.68, 6.0, 1.02], [5.09, 0.92, 7.02], [10.37, 0.69, 5.27], [7.1, 7.16, 3.0], [0.11, 9.76, 3.41], [10.16, 6.58, 0.44], [8.75, 4.66, 4.23], [6.36, 6.21, 7.82], [3.94, 3.5, 7.59], [1.53, 10.92, 10.81], [9.83, 11.06, 9.28], [1.68, 6.96, 9.52], [2.48, 1.57, 2.66], [9.53, 1.79, 1.9], [2.27, 8.45, 2.02], [7.37, 1.49, 5.95], [4.63, 9.62, 9.63], [6.44, 5.37, 0.65], [4.15, 3.51, 1.52], [6.96, 2.96, 1.58], [3.9, 6.63, 11.16], [9.63, 7.09, 5.03], [7.37, 0.61, 2.87], [0.35, 4.64, 4.93], [5.91, 3.33, 10.37], [2.85, 2.84, 5.18], [3.36, 1.82, 10.99], [4.99, 7.95, 1.58]], "Si": [[5.78, 0.17, 3.03], [7.09, 3.9, 0.25], [3.96, 3.86, 5.96], [5.75, 1.71, 5.73], [0.03, 5.91, 1.53], [7.58, 7.05, 8.57], [2.58, 3.55, 8.49], [6.16, 9.19, 9.66], [8.54, 10.66, 10.32], [1.36, 8.29, 6.37]], "Sr": [[4.01, 6.77, 8.2], [0.67, 2.2, 6.33], [9.1, 8.18, 2.25], [4.12, 9.99, 5.78], [11.09, 11.21, 1.44], [8.76, 10.79, 6.98], [1.98, 4.08, 2.98], [5.92, 4.59, 3.04], [8.86, 2.28, 4.19], [3.52, 9.92, 0.61], [5.42, 0.9, 9.45], [0.7, 9.44, 9.11]]}}, "density": {"method": "The volume that VASP's r²SCAN+rVV10 gave after the learned potential's quench.", "known_error": "It was 4% from the measured density (root mean square) in 45 oxide glasses and dense films.", "g_per_cm3": 3.53}, "thermal_conductivity": {"method": "Calculated by the harmonic theory of Allen and Feldman, in r²SCAN+rVV10 without spin, by our plane-wave PAW DFT code. That relaxed the cell's atoms again at its volume, to 0.003 eV/Å, and found its force constants by perturbation theory, at 500 eV and Γ. They were interpolated to 4×4×4 wavevectors, with the long-ranged forces of the Born charges. A mode's diffusivity sums its couplings to the others by the heat flux, and we gave that sum's delta function a Gaussian's standard deviation of 1.3 meV, which is four spacings of the lower half of the modes. The modes have Bose–Einstein statistics, and the structure is frozen at every temperature. Anharmonicity, the long free paths of sound waves, any electrons' heat and a film's interfaces are left out.", "known_error": "It usually reads low, and it failed its check on films. For about 55 bulk oxide glasses at room temperature, it gave a median 0.8 of the measured value, and 0.65 to 1.1 for eight in ten. About a quarter of those were measured as diffusivities, which we multiplied by our own heat capacities. For 19 oxide and nitride films the median was 0.8 too, but that range was 0.5 to 1.6, and it predicted the changes between one laboratory's films no better than assuming none. In–Zn and In–Ga–Zn oxides read 0.45 to 0.75, and no oxide of Hf or Zr could be checked. Other temperatures are nearly unchecked, and the cold values can be much lower still, as Si₃N₄'s was at 100 K.", "at_300_k_w_per_m_k": 0.74, "along_x_y_and_z_at_300_k_w_per_m_k": [0.696, 0.722, 0.803], "by_temperature_w_per_m_k": {"100 K": 0.36, "150 K": 0.505, "200 K": 0.61, "250 K": 0.685, "300 K": 0.74, "400 K": 0.811, "500 K": 0.852, "600 K": 0.877}}, "dielectric_response": {"method": "Perturbation theory in r²SCAN+rVV10 by our DFT code, on a shifted 2×2×2 mesh, with the ions' part from the harmonic modes at Γ. One soft mode can dominate that part in a cell.", "known_error": "These weren't themselves checked against measurements. In 356 oxide cells both constants were a median 2% above those of a method in VASP, whose static constant erred by about 25% against measured oxides. That one was 1.6 to 1.8 times too high for five of nine films with much La or Zr, and only 0.4 to 0.6 of the four highest measured constants, those of Nb₂O₅, SrTa₂O₆, LaLuO₃ and a bismuth borate.", "electronic_dielectric_constant": 3.17, "static_dielectric_constant": 9.86, "mean_born_charges_e": {"Al": 2.53, "Ba": 2.57, "N": -2.24, "O": -1.96, "Si": 2.77, "Sr": 2.45}}, "run_times": ["r²SCAN+rVV10 relaxation, perturbation theory with a field and Allen–Feldman sums in our DFT code (99 atoms): 418 s on 16 vCPUs (AMD EPYC)."]}